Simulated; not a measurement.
{"formula": "Ba2Pt6SiB", "space_group": "R-3m", "property": "plasma frequency and Fermi velocity", "method": {"name": "r²SCAN", "program": "The DFT code and BoltzTraP2 26.3.1", "known_error": "In our tests on 28 metals, its plasma frequencies missed the measured ones by 13% in the median and were mostly too high, most of all in the magnets Fe and FeSn, at 1.7 and 2.6 times the measured."}, "notes": ["BoltzTraP2 interpolated the bands from 891 irreducible k-points. The sums over the Fermi surface are at 300 K, without spin–orbit coupling. The plasma frequency is Drude's, unscreened. All electrons are taken to have one mean free path λ, which isn't calculated. Correlations that make electrons heavier are left out."], "values": {"plasma_frequency_eV": 2.71, "rms_fermi_velocity_1e5_m_per_s": 4.23, "resistivity_times_mean_free_path_1e-16_ohm_m2": 29.5, "lowest_plasma_frequency_eV": 1.23, "highest_plasma_frequency_eV": 3.21, "resistivity_times_mean_free_path_along_best_axis_1e-16_ohm_m2": 21.0, "resistivity_times_mean_free_path_along_worst_axis_1e-16_ohm_m2": 151}, "structure": {"cell": {"a": 6.147, "c": 17.504}, "sites": [["Ba", "6c", 0, 0, 0.2866], ["Pt", "18h", 0.1482, 0.8518, 0.1105], ["Si", "3a", 0, 0, 0], ["B", "3b", 0, 0, 0.5]], "relaxed_in": "r²SCAN", "starting_structure": "a calculated one from the Alexandria database"}, "ground_state": {"method": "r²SCAN", "program": "dft", "energy_above_hull_meV_per_atom": 46, "magnetic_order": "none"}, "notes_on_the_results": {"notes": ["The plasma frequency is 3.21 eV in the ab plane and 1.23 along c, with a root mean square of 2.71. On their own k-mesh, these sums have 0.30 states per eV and atom at the Fermi level.", "The resistivity times λ is 21.0 × 10⁻¹⁶ Ω m² in the ab plane and 151 along c, with a harmonic mean of 29.5."]}, "run_times": {"this_property": ["r²SCAN single point with band energies (10 atoms, 245 k-points, bands at 49 k-points): 19 s on 4 vCPUs (AMD EPYC).", "r²SCAN single point with band energies, 6 runs (10 atoms, 245 k-points): from 13 s (bands at 146 k-points) to 24 s (bands at 891 k-points) on 16 vCPUs (AMD EPYC), summing to 1.9 min.", "BoltzTraP2, band interpolation and Boltzmann transport, 4 runs (10 atoms, 6 bands): from 4 s (49 irreducible k-points) to 9 s (891 irreducible k-points) on 4 vCPUs (AMD EPYC), summing to 24 s.", "Together these used 34 vCPU-minutes."]}}